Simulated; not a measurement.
{"formula": "Ba3LuRu2O9", "space_group": "P6_3/mmc", "property": "altermagnetism and spin splitting", "method": {"name": "r²SCAN", "program": "dft", "known_error": "Its classing of a given order agreed with a second analysis for all 137 antiferromagnets in our tests, so it is as sure as the calculated order and structure."}, "notes": ["The remaining notes are on the crystal's structure and ground state.", "r²SCAN can choose the wrong magnetic order, or give one to a crystal that really has none."], "caution": "The crystal's structure or ground state is in some doubt; see the notes after the results.", "structure": {"cell": {"a": 5.881, "c": 14.334}, "sites": [["Ba", "2b", 0, 0, 0.25], ["Ba", "4f", "1/3", "2/3", 0.0959], ["Lu", "2a", 0, 0, 0], ["Ru", "4f", "1/3", "2/3", 0.6608], ["O", "6h", 0.5111, 0.0222, 0.25], ["O", "12k", 0.1742, 0.3484, 0.587]], "relaxed_in": "r²SCAN", "starting_structure": "a calculated one from the Materials Project"}, "values": {"is_altermagnet": false, "largest_spin_moment_within_a_sphere_μB": 1.35, "best_other_order_less_best_altermagnet_meV_per_magnetic_atom": -88}, "ground_state": {"method": "r²SCAN", "program": "dft", "energy_above_hull_meV_per_atom": 0, "magnetic_order": "antiferromagnetic"}, "notes_on_the_results": {"notes": ["In the calculated order, spins are parallel out to 2.56 Å, and opposed in all of the Ru–Ru pairs at 5.72 Å and in none at 5.88 Å. The real crystal's pattern can be another.", "It isn't an altermagnet, since an inversion takes one spin's atoms to the other's, which makes the two spins' bands the same at every k-point. Of the orders that were searched, the best altermagnet lies 88 meV per Ru higher. That compares the best order of each sort on the structure and k-points of the search's rougher runs, and so leaves out what each gains by relaxing.", "The remaining notes are on the crystal's structure and ground state.", "Without a U, the gap in r²SCAN of a compound with moments on an open d shell can be several times too narrow.", "The ground state leaves out spin–orbit coupling, which is strong on Ru, and can change or remove the moments, and with them the order and any gap."]}}